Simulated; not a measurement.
{"fragment": "SiH2I2", "formula": "SiH2I2", "covered_by": "F*, 8 in the cell, or 5.1 a nm²", "face": "IrSi(011)", "about": "Part of a network of reactions for the thermal atomic layer deposition of IrSi on itself. The slab was cut from the crystal at rev-vdW-DF2's lattice (a = 5.556, b = 3.295, c = 6.265 Å), and is 7.4 Å thick, with its lowest 50% of atoms held and Si outermost. In rev-vdW-DF2 it had the lowest surface energy, by only 1 to 3%, of 38 endings of 9 low-index faces that aren't polar, each in its smallest cell, at chemical potentials midway between those of the film's equilibria with its two neighbouring solids. In rev-vdW-DF2's tests of this slab with Cl, CO and an adatom, a finer k-mesh than the energies' moved an energy of adsorption by up to 0.03 eV (1.6%), and more held layers by 0.07 eV (4.1%), where the percentages are of those energies' mean size.", "method": "Plane-wave PAW DFT in our DFT code. rev-vdW-DF2 made the structures and vibrations, from starts that learned potentials proposed, and r²SCAN+rVV10, optB88-vdW and RPBE are single points on those structures. optB88-vdW is close kin to rev-vdW-DF2, so their agreement shows little. RPBE has no dispersion, so it binds large fragments too weakly, to the slab and to each other. A star marks what is adsorbed. Energies are electronic, with no zero-point energy unless they say so. PET-MAD ran with D3 dispersion. The slab is Ir48Si48, with its lowest 48 atoms held, in a cell of 1.57 nm² by 27.5 Å, with a dipole correction. Its k-mesh is 2×2 shifted for structures and 2×2 shifted for energies, which are extrapolated from a Gaussian smearing of 0.2 eV. Each energy had a search for lower electronic states. rev-vdW-DF2's also tested for a magnet, and the other methods have spin only where it found one. In a bond or a structure the slab's atoms are marked (s) and the layer's (l), and z is from the slab's highest atom under the layer alone. Atoms count as bonded within 1.22 times the sum of their covalent radii plus 0.1 Å, and hollows of different stacking aren't told apart. Wavenumbers are with the slab held still, so by the reduced mass the stretch of a bond to one of its atoms is too low, by up to about half where that atom is much the lighter. The layer is held still too, so the stretch of a heavy atom's bond to one of its light atoms can be several times too low. The layer's copies are spectators, and whatever the equation names is added to them. Every structure has that same count, which stay whole on the slab but are arranged anew, and its energy is taken against the layer alone, as its own search arranged it, which needn't be the lowest way. What is added can squeeze the spectators into the rest of a small cell, which can cost more than on a wide face at this coverage. Only a metal atom that is added, bare or in a complex, may bond to spectators, and not if one of its ligands is their like. Any other bond to one counts as another species, and so as another step. Whether such a layer would form, or last at a process's temperature, isn't tested here.", "the_layer_alone_in_rev-vdW-DF2": {"copies_by_their_bonds": {"F to 1 Si": 8}}, "known_errors": ["Against 9 binding energies of H, O and small molecules on Ru, Rh and Ir, derived from measurements, the mean absolute error was 0.33 eV (29% of the mean size) in rev-vdW-DF2, 0.49 (43%) in r²SCAN+rVV10, 0.33 (29%) in optB88-vdW and 0.29 (25%) in RPBE. In rev-vdW-DF2, all of them were too strong. RPBE's error is mostly that of NH₃ and two alkanes, which it binds too weakly or not at all. In rev-vdW-DF2, 7 differences between them of over 0.2 eV (0.61 on average) were 25% off, and 100% had the right sign. So rev-vdW-DF2 missed our pass mark (0.2 eV and 25%, with differences under 50% off and 85% right in sign). Trends between faces are barely tested. No measured case had a halogen, a precursor or a large ligand, or was on Mo or a compound.", "That check is of clean faces. Among spectators only two values were checked, water's binding among O on Ru and CO's barrier to burning among O on Rh (with 0.44 of a layer, against the measured 0.5), and the mean absolute error was 0.18 eV (20% of the mean size) in rev-vdW-DF2, 0.33 (37%) in r²SCAN+rVV10, 0.18 (21%) in optB88-vdW and 0.27 (30%) in RPBE. These are too few for a pass.", "A lower arrangement may exist. A fragment that is no step's reactant has seldom had such a start.", "Of 161 random states and tops on covered faces, a search twice as long from another seed found one lower by over 0.1 eV for 29 (18%), by 1.12 eV at most, and only a higher one for 25. It found one for 1 of the 2 that had none.", "In 14 random cases with no spin in the narrower cells, VASP's r²SCAN+rVV10 gave the saddles' heights over their two ends within 0.008 eV of this program's on average (1.0% of their mean size), and 0.04 eV at worst."], "search": "The learned potential PET-MAD relaxed 56 starts, and then 32 changes to the lowest. The starts brought the free molecule down onto the layer or into a hole in it, or took its poses from the clean face, so a lower form may lie behind a barrier. Some were set aside, as a spectator rose out of contact with the slab (5 starts); it broke up (4 starts); one of the slab's atoms left its site (1 start). Another learned potential relaxed the lowest again. DFT relaxed 6 of the proposed structures.", "reaction": "SiH2I2(g) → SiH2I2*", "its_energy_eV": {"covered": {"rev-vdW-DF2": -0.91, "r²SCAN+rVV10": -0.99, "optB88-vdW": -1.01, "RPBE": 0.57, "range": "1.58 eV, 182% of their mean size (0.10 eV without RPBE)", "signs": "differ, but only by RPBE's"}}, "in_rev-vdW-DF2": {"bonded": "I to 1 Ir (×2)", "bonds_to_the_slab_Å": {"I1–Ir(s)": [2.92], "I5–Ir(s)": [2.96]}, "own_bonds_Å": {"I1–Si2": 2.48, "Si2–H3": 1.49, "Si2–H4": 1.48, "Si2–I5": 2.48}, "bader_charge_e": 0.48, "bader_charges_e": {"I1": -0.26, "Si2": 2.21, "H3": -0.61, "H4": -0.58, "I5": -0.28}, "work_function_eV": {"the_layer_alone": 6.68, "with_it": 5.66}, "wavenumbers_cm-1": "41 43 52 67 70 85 103 286 348 460 609 699 875 2184 2240", "to_the_nearest_spectators_Å": ["I5–F(l) 3.10", "I1–F(l) 3.16", "I1–F(l) 3.28"], "structure_Å": "I1 0.00 0.00 2.07; Si2 -0.95 -2.01 3.18; H3 -1.32 -1.55 4.54; H4 0.05 -3.11 3.15; I5 -3.05 -2.80 2.13; Ir(s) 0.89 -0.38 -0.69; Ir(s) -3.31 -1.88 -0.68; F(l) -5.99 -2.02 1.57; F(l) 2.97 0.98 1.61; F(l) -3.19 0.58 1.64"}, "notes": ["So that value says nothing of the layer's effect, and isn't given."], "doubts": ["Some of these results are doubtful; see the notes after them."], "notes_on_the_results": {"doubts": ["On PET-MAD 10 of 56 starts of SiH2I2* broke up, so it may split where it reaches the slab, as most of those starts put it in a ready hole in the layer. Its state is only the lowest that stayed whole."]}, "run_times": ["a search for a fragment's layers with the learned potential PET-MAD (120 atoms): 2,787 s on 16 vCPUs (AMD EPYC).", "anneals by molecular dynamics, and relaxations with a learned potential, and not DFT (104 atoms): 129 s on one shared H100.", "relaxations with a learned potential, and not DFT, 2 runs (104 to 109 atoms): 2 s each on one shared H100.", "rev-vdW-DF2 relaxation of a slab in our DFT code, 8 runs (104 to 109 atoms): 118 to 422 s each on 16 vCPUs (AMD EPYC, Intel Xeon).", "rev-vdW-DF2 single point on a slab in our DFT code, with a search for lower electronic states, 5 runs (104 to 109 atoms): 58 to 560 s each on 16 vCPUs (AMD EPYC, Intel Xeon).", "a search for a fragment's poses with the learned potential PET-MAD (101 atoms): 644 s on 16 vCPUs (AMD EPYC).", "a search for a fragment's poses among spectators with the learned potential PET-MAD (109 atoms): 515 s on 16 vCPUs (Intel Xeon).", "r²SCAN+rVV10 single point on a slab in our DFT code, with a search for lower electronic states, 2 runs (104 to 109 atoms): 209 to 242 s each on 16 vCPUs (AMD EPYC, Intel Xeon).", "optB88-vdW single point on a slab in our DFT code, with a search for lower electronic states, 2 runs (104 to 109 atoms): 88 to 139 s each on 16 vCPUs (Intel Xeon).", "RPBE single point on a slab in our DFT code, with a search for lower electronic states, 2 runs (104 to 109 atoms): 39 to 44 s each on 16 vCPUs (AMD EPYC, Intel Xeon).", "rev-vdW-DF2 force constants of an adsorbate by finite differences in our DFT code (109 atoms): 657 s on 16 vCPUs (AMD EPYC)."]}